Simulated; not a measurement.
{"formula": "BaPd3Si", "space_group": "Imma", "property": "relaxed structure and formation energy", "method": {"name": "r²SCAN", "program": "dft", "known_error": "On alloys and other crystals with few anions or none in our tests, it missed measured formation enthalpies by 0.05 eV per atom and volumes by 1.5% on average. Its competing phases and elements may have used any of our builds. Put on one zero, their energies agreed within 0.13 meV per atom in nine of ten, but about one magnetic run in fifty ended in another state."}, "notes": ["A learned potential took the relaxation's first steps, and DFT finished it. No distortion of lower symmetry was looked for, except any that an order of spins or orbitals brings, so the crystal may be unstable against one.", "The hull is built from a list of measured and predicted phases of these elements, in the same method. Most of those were relaxed by a learned potential and then loosely by DFT, which in a few left the potential's cell as it was.", "In our tests the cohesive energies of 22 transition metals missed by 0.4 eV per atom on average, and a compound carries its elements' errors in proportion.", "The states at the Fermi level are averaged over about 0.1 eV.", "A label such as Pd1 counts that element's sites, in the structure's order.", "The formation energy is relative to bcc Ba, fcc Pd (ferromagnetic in r²SCAN, unlike the real metal; the moments lower that metal by about 10 meV per Pd atom) and diamond Si."], "structure": {"cell": {"a": 5.848, "b": 9.407, "c": 7.617}, "sites": [["Ba", "4e", 0, 0.25, 0.4371], ["Pd", "4e", 0, 0.25, 0.9081], ["Pd", "8g", 0.25, 0.5405, 0.25], ["Si", "4a", 0, 0, 0]], "relaxed_in": "r²SCAN", "before_relaxation": {"source": "a calculated one from the Alexandria database", "space_group": "Imma", "cell": {"a": 5.939, "b": 9.474, "c": 7.653}, "sites": [["Ba", "4e", 0, 0.25, 0.439], ["Pd", "4e", 0, 0.25, 0.9078], ["Pd", "8g", 0.25, 0.5383, 0.25], ["Si", "4a", 0, 0, 0]]}}, "values": {"formation_energy_eV_per_atom": -0.711, "energy_above_hull_meV_per_atom": 13, "cohesive_energy_eV_per_atom": 4.51, "band_gap_eV": 0.0, "states_at_fermi_level_per_eV_per_atom": 0.42, "unenhanced_sommerfeld_coefficient_mJ_per_K2_per_mol_of_atoms": 1.0, "density_g_per_cm3": 7.68, "volume_Å3_per_atom": 20.95, "magnetic_order": "none", "dimensions_of_bonding": 3, "is_polar": false, "nearest_neighbours_Å": {"Pd–Si": 2.43, "Ba–Pd": 3.15}, "neighbours": {"Ba": "12 Pd (11 at 3.15 to 3.59 and 1 at 4.03 Å), 6 Si (4 at 3.78 and 2 at 4.08 Å) and 2 Ba at 4.08 Å [2 more Si at 4.89 Å]", "Pd1": "2 Si at 2.45 Å (147° apart), 4 Pd at 2.73 Å and 4 Ba (2 at 3.15, 1 at 3.59 and 1 at 4.03 Å) [2 more Pd at 3.79 Å]", "Pd2": "2 Si at 2.43 Å (162° apart), 4 Pd (2 at 2.73 and 2 at 2.92 Å) and 4 Ba (2 at 3.41 and 2 at 3.42 Å)", "Si": "6 Pd (4 at 2.43 and 2 at 2.45 Å)"}, "lowest_mixture_of_other_formulas": [{"formula": "BaPd5Si2", "space_group": "Immm", "share_of_atoms": 0.533, "formation_energy_eV_per_atom": -0.705, "structure_is_from": "Alexandria"}, {"formula": "BaPd2Si", "space_group": "Pnma", "share_of_atoms": 0.267, "formation_energy_eV_per_atom": -0.75, "structure_is_from": "OQMD"}, {"formula": "BaPd2", "space_group": "Fd-3m", "share_of_atoms": 0.2, "formation_energy_eV_per_atom": -0.648, "structure_is_from": "the Materials Project"}], "energy_above_that_mixture_meV_per_atom": -5}, "notes_on_the_results": {"notes": ["The crystal lies 13 meV per atom above another structure of this formula, one built by analogy with a form of BaPd₃P, in space group I4_1md. That structure has a formation energy of −0.724 eV per atom and 20.2 Å³ per atom, and is listed with 40 atoms in its primitive cell. On its own mesh of k-points, that structure's gap is zero in r²SCAN.", "The relaxed crystal is itself among the listed phases, one from Alexandria.", "No lower state came from starting with parallel spins."]}, "run_times": {"relaxation_and_ground_state": ["The learned potential PET-MAD, first guess at the structure, which DFT may not use (10 atoms): 14 s on 4 vCPUs (AMD EPYC).", "r²SCAN single point, 4 runs (10 atoms): from 9 s (144 k-points, spin-polarised, light settings) to 18 s (500 k-points) on 4 vCPUs, summing to 51 s.", "r²SCAN single point (10 atoms, 144 k-points, spin-polarised, light settings): 5 s on 16 vCPUs (AMD EPYC).", "r²SCAN relaxation (10 atoms, 192 k-points, 6 steps): 30 s on 4 vCPUs (Intel Xeon).", "r²SCAN single point with band energies (10 atoms, 256 k-points, bands at 188 k-points): 25 s on 16 vCPUs (Intel Xeon).", "Together these used 14 vCPU-minutes."]}}